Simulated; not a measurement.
{"formula": "Ce2SBr2", "space_group": "R-3m", "property": "electric field gradients and quadrupole couplings", "method": {"name": "r²SCAN+rVV10", "program": "dft", "known_error": "In our tests on 74 crystals, none a known magnet or with a U, 83 quadrupole couplings lay typically 10% from the measured ones, but small ones can be far off, and in four salts with nearly degenerate d orbitals Fe's Mössbauer splittings were mostly 1.6 to 3 times too large."}, "notes": ["Spin–orbit coupling is left out, which can move the gradients at and beside Ce. In our tests it moved some heavy elements' by next to nothing, and Bi's in Bi₂Se₃ by over half.", "The gradients are those of the magnetic state, whose order, uneven filling of the orbitals or slight distortion can give a site a gradient or an asymmetry that the structure's symmetry forbids.", "The remaining notes are on the crystal's structure and ground state.", "r²SCAN leaves the 4f electron of trivalent Ce at the Fermi level, which can make an insulator a metal. A partly filled 4f shell has several states in r²SCAN, and a calculation can end in one that is up to 0.1 eV per atom above the lowest.", "Without a U, r²SCAN+rVV10 can turn an insulating oxide or halide with moments into a metal.", "r²SCAN+rVV10 can give a metal moments that are too large, or that the real one lacks, and can choose the wrong order."], "caution": "Some of these results are doubtful; see the notes after them.", "values": {"sites": null}, "structure": {"cell": {"a": 4.13, "c": 29.71}, "sites": [["Ce", "6c", 0, 0, 0.3856], ["S", "3a", 0, 0, 0], ["Br", "6c", 0, 0, 0.218]], "relaxed_in": "r²SCAN+rVV10", "starting_structure": "a calculated one from the Alexandria database"}, "ground_state": {"method": "r²SCAN+rVV10", "program": "dft", "energy_above_hull_meV_per_atom": 0, "magnetic_order": "antiferromagnetic", "kind_of_order_is_decided_in_this_method": false}, "notes_on_the_results": {"notes": ["The gradients are for atoms at rest. Vzz is the tensor's principal value of largest size, in 10²¹ V/m², and η its asymmetry. C_Q is the size of eQVzz/h, for ⁷⁹Br, which has spin 3/2 and Q = +308.7 mb (Stone, IAEA, INDC(NDS)-0833, 2021). None is given as a value, since a gradient at Br didn't settle.", "The gradient at Br didn't settle, since its Vzz of about −0.09 changes by 0.83 on a coarser mesh of k-points.", "Vzz at other sites: Ce −0.21, S +0.34. Vzz at Ce is unsure, since the f shell may be partly filled, and this calculation can't be relied on for which of its orbitals are filled. Vzz at S is unsure, since it changes much with the k-points.", "At another element's site that isn't called unsure, a coarser mesh of k-points may change the gradient by up to a quarter, or by 0.04 × 10²¹ V/m² where it is small.", "The remaining notes are on the crystal's structure and ground state.", "The magnetic order is undecided, since the states that were compared may fill their orbitals differently.", "An earlier run with moments ended about 41 meV per atom below the ground state that is given, in a state of the electrons that the final runs didn't find again. So the crystal's energy is probably too high by about that, and the differences between its magnetic orders are in doubt.", "In its magnetic order, a distortion strains the crystal by up to 0.3%, which is averaged out in the structure that is given."]}, "run_times": {"this_property": ["r²SCAN+rVV10 single point with electric field gradients, 2 runs (10 atoms, spin-polarised): 3.3 min (630 k-points) and 16 min (1,344 k-points) on 16 vCPUs (Intel Xeon)."]}}